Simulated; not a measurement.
{"material": "amorphous Zn₇₅Sn₂₅ oxide", "nominal_atomic_percent": {"O": 55.56, "Sn": 11.11, "Zn": 33.33}, "how_its_cells_were_made": "The learned potential PET-MAD-S 1.6 cooled 6 melts of about 99 atoms (starting temperature 3200 to 3600 K) at 74 to 240 K/ps, with its pressure corrected to DFT's, to 45% of their starting temperature, and then to 300 K in a few ps. VASP, in r²SCAN+rVV10 without spin, then relaxed each glass's atoms and volume at 0 K. Springs kept the hot anions from pairing. So fast a quench leaves more disorder than a real glass has, and the composition may really crystallise or unmix.", "cell": "Number 3 of 6. One cell's values scatter about the glass's.", "atoms_in_the_cell": {"O": 55, "Sn": 11, "Zn": 33}, "structure": {"method": "A learned potential's quench, last relaxed in r²SCAN+rVV10 by our DFT code.", "cubic_cell_side_angstrom": 10.68, "positions_angstrom": {"O": [[1.34, 7.27, 10.57], [7.45, 3.08, 10.62], [7.96, 3.68, 4.74], [8.08, 3.52, 7.79], [4.19, 0.98, 1.22], [9.15, 8.28, 7.28], [4.3, 3.63, 1.45], [4.79, 6.99, 3.49], [7.2, 5.16, 2.34], [9.87, 7.47, 2.23], [1.54, 10.62, 5.28], [0.16, 3.08, 5.69], [1.47, 5.86, 5.59], [6.58, 8.59, 9.0], [4.32, 6.3, 0.9], [6.97, 5.92, 9.89], [0.07, 8.07, 4.76], [3.6, 8.51, 6.08], [6.48, 1.92, 2.23], [1.75, 4.41, 10.42], [4.48, 9.12, 0.43], [8.02, 0.47, 7.84], [2.57, 1.69, 9.5], [4.2, 6.82, 8.94], [8.86, 10.3, 5.12], [9.24, 1.83, 2.72], [9.97, 1.67, 10.2], [4.72, 9.7, 3.12], [9.14, 5.89, 5.99], [9.89, 4.84, 0.4], [5.1, 1.07, 9.35], [5.04, 4.2, 4.12], [6.14, 6.04, 6.99], [5.32, 3.18, 6.79], [0.64, 0.19, 7.73], [10.63, 9.96, 2.65], [7.9, 7.34, 4.2], [6.39, 1.23, 5.15], [6.28, 8.7, 6.12], [6.98, 0.4, 0.26], [2.54, 3.28, 7.16], [0.12, 5.51, 8.01], [1.33, 2.45, 1.67], [3.27, 9.53, 8.74], [6.69, 8.06, 1.19], [3.61, 0.89, 6.74], [1.34, 8.13, 7.57], [2.23, 5.17, 2.89], [7.7, 9.96, 2.79], [10.42, 4.79, 3.35], [1.48, 10.26, 0.37], [4.91, 3.7, 9.48], [2.84, 2.49, 4.3], [1.92, 8.14, 2.57], [9.74, 9.19, 10.33]], "Sn": [[3.32, 0.01, 10.34], [6.05, 10.0, 1.68], [0.02, 7.07, 6.55], [4.18, 5.26, 2.66], [2.37, 9.85, 6.95], [5.55, 7.43, 10.32], [9.16, 8.84, 3.65], [7.99, 4.93, 0.56], [5.57, 2.31, 0.41], [3.98, 2.34, 8.14], [0.42, 8.59, 1.07]], "Zn": [[7.78, 0.95, 3.77], [6.6, 10.53, 9.06], [9.75, 3.04, 4.1], [0.13, 10.63, 9.55], [4.96, 7.75, 7.33], [0.28, 1.03, 2.18], [8.52, 8.49, 9.1], [0.83, 6.59, 3.49], [7.18, 2.65, 6.27], [0.43, 5.76, 9.87], [1.5, 9.38, 3.94], [2.47, 7.75, 9.13], [9.64, 4.22, 6.84], [8.45, 1.55, 0.97], [3.59, 4.86, 10.39], [5.38, 4.93, 5.77], [9.79, 10.22, 6.79], [4.91, 8.77, 4.74], [8.75, 5.53, 4.07], [6.67, 3.44, 3.33], [0.77, 4.39, 1.66], [7.11, 10.38, 6.19], [6.63, 7.06, 2.81], [7.63, 7.25, 6.27], [1.61, 4.16, 4.54], [4.51, 1.91, 5.19], [3.13, 2.22, 2.4], [6.42, 4.64, 8.39], [1.67, 1.81, 5.93], [3.75, 8.19, 2.13], [1.08, 2.58, 10.32], [1.77, 4.89, 7.24], [8.66, 2.06, 8.86]]}}, "density": {"method": "The volume that VASP's r²SCAN+rVV10 gave after the learned potential's quench.", "known_error": "It was 4% from the measured density (root mean square) in 45 oxide glasses and dense films.", "g_per_cm3": 5.92}, "thermal_conductivity": {"method": "Calculated by the harmonic theory of Allen and Feldman, in r²SCAN+rVV10 without spin, by our plane-wave PAW DFT code. That relaxed the cell's atoms again at its volume, to 0.003 eV/Å, and found its force constants by perturbation theory, at 500 eV and Γ. They were interpolated to 4×4×4 wavevectors, with the long-ranged forces of the Born charges. A mode's diffusivity sums its couplings to the others by the heat flux, and we gave that sum's delta function a Gaussian's standard deviation of 0.95 meV, which is four spacings of the lower half of the modes. The modes have Bose–Einstein statistics, and the structure is frozen at every temperature. Anharmonicity, the long free paths of sound waves, any electrons' heat and a film's interfaces are left out.", "known_error": "It usually reads low, and it failed its check on films. For about 55 bulk oxide glasses at room temperature, it gave a median 0.8 of the measured value, and 0.65 to 1.1 for eight in ten. About a quarter of those were measured as diffusivities, which we multiplied by our own heat capacities. For 19 oxide and nitride films the median was 0.8 too, but that range was 0.5 to 1.6, and it predicted the changes between one laboratory's films no better than assuming none. In–Zn and In–Ga–Zn oxides read 0.45 to 0.75, and no oxide of Hf or Zr could be checked. Other temperatures are nearly unchecked, and the cold values can be much lower still, as Si₃N₄'s was at 100 K.", "cautions": ["Some of these results are doubtful; see the notes after them."], "at_300_k_w_per_m_k": 0.765, "along_x_y_and_z_at_300_k_w_per_m_k": [0.748, 0.753, 0.795], "by_temperature_w_per_m_k": {"100 K": 0.45, "150 K": 0.579, "200 K": 0.666, "250 K": 0.725, "300 K": 0.765, "400 K": 0.814, "500 K": 0.84, "600 K": 0.856}, "notes_on_the_results": {"cautions": ["In this cell, the Bragg reflections are near or over our limit for a glass, so there may be some crystalline order."]}}, "dielectric_response": {"method": "Perturbation theory in r²SCAN+rVV10 by our DFT code, on a shifted 2×2×2 mesh, with the ions' part from the harmonic modes at Γ. One soft mode can dominate that part in a cell.", "known_error": "These weren't themselves checked against measurements. In 356 oxide cells both constants were a median 2% above those of a method in VASP, whose static constant erred by about 25% against measured oxides. That one was 1.6 to 1.8 times too high for five of nine films with much La or Zr, and only 0.4 to 0.6 of the four highest measured constants, those of Nb₂O₅, SrTa₂O₆, LaLuO₃ and a bismuth borate.", "electronic_dielectric_constant": 4.23, "static_dielectric_constant": 15.2, "mean_born_charges_e": {"O": -2.06, "Sn": 3.96, "Zn": 2.12}}, "notes_on_the_results": {"remarks": ["3 of the 6 melts showed Bragg peaks at first, and ended amorphous only when cooled again, faster."]}, "run_times": ["r²SCAN+rVV10 relaxation, perturbation theory with a field and Allen–Feldman sums in our DFT code (99 atoms): 621 s on 16 vCPUs (AMD EPYC)."]}